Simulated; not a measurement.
{"what": "Modifying a surface, as before an etch: OH replaced by Br, on β-Si₃N₄(0001) with 6.0 OH and 6.0 NH per nm²", "coverage": "1 exchange in the cell, which is 0.7 per nm², or 1/3 for each (1×1) cell of the unreconstructed face", "series": "The coverage changes, through 1, 3, 6 and 9 in the cell.", "method": "Plane-wave PAW DFT in our DFT code, with a smooth cutoff centred on 570 eV, a Γ-centred 2×2 mesh, a dipole correction, and Gaussian smearing of 0.02 eV, extrapolated to zero. Slabs and gases were relaxed in r²SCAN+rVV10. RPBE, rev-vdW-DF2 and HSE06 are single points on the r²SCAN+rVV10 structures and lattice, and of those only rev-vdW-DF2 has dispersion. The cell keeps the untreated lattice, so a modified layer can be strained. Energies have no zero-point, thermal or spin–orbit terms, and none is a barrier. Each slab's energy had a search for lower electronic states, spin-polarised ones included (a lighter one in HSE06). Each gas is the lowest of a few shapes, in each functional's own lowest spin, which needn't be the measured ground state.", "starting_surface": "H₃₆N₆₀O₉Si₄₅, over 149.9 Å². The slab was cut from the bulk crystal, with five atomic planes. Its lowest layers are held at the bulk's places, and their cut bonds are capped with H. Its top was annealed with the learned potential PET-MAD-S 1.6, and r²SCAN+rVV10 then chose among several forms. The crystal's own narrow channels run straight through the slab, to its held back. Its lowest empty level lies at its back.", "search": "Basin hopping with short anneals, on the learned potentials PET-MAD-XS and PET-MAD-S (1.6), which have no spin, tried 4,199 structures, with the added atoms on the surface, in its bonds and beneath it. The lowest structures with other added elements were also tried here, first on a learned potential. The surface's own atoms could move, but none was added or lost beyond the exchange, which fixes only the net composition. A structure didn't count if a molecule had come off (but for a hydride that hydrogen bonds hold), if two like added atoms had bonded, if one lay among the held atoms, or if it stood over 6 Å above the starting top. DFT calculated 16 of them and relaxed 14, with PET-MAD-S choosing the optimiser's steps. The lowest in this cell needn't be the real surface's form, nor one that it can reach.", "known_errors": "This surface's values haven't been checked against measurements. On elemental metals, r²SCAN+rVV10 overbound 14 measured adatoms by a mean 12% of their bonds (0.41 eV), and RPBE erred by 5%. Against nine measured enthalpies of reactions among main-group gases, the bare electronic energies were off by a mean 2% (0.16 eV) in r²SCAN+rVV10, 8% in RPBE, 5% in rev-vdW-DF2 and 2% in HSE06. Against four of tungsten's fluorides, which also lack spin–orbit coupling, r²SCAN+rVV10 overbound by a mean 7% (0.9 eV). Removal energies haven't been checked against measurements, and aren't etch rates. They can jump by several eV between coverages, with how well the hole heals. Of about 1,600 whose remaining atoms another calculation also reached, a fifth were over 10% lower with the rest in its lowest known form. RPBE's removal energies can be far below the others'. In one test each on Si, TiN and HfO₂, relaxing the slabs in RPBE at its own volume raised them by 1, 5 and 19% (up to 0.65 eV), which closed under a fifth of that difference. A second search, twice as hard and from another seed, ended over 0.05 eV a cell above or below the first in 3 of 78 plain overlayers, and in 33 of 76 rebuilt layers. Those 33 differed by a median 3% of the mean reaction energy (0.04 eV), and four by over 10%. On the same structures and one k-point, VASP differed from our DFT code by a mean 0.7% in both 173 reaction energies (0.01 eV) and 100 removal energies (0.03 eV).", "lowest_structure_in_r²SCAN+rVV10": "The added atoms lie on the surface, and break none of its back bonds.", "reaction_energies_eV (negative is downhill)": [{"reaction": "OH(surface) + HBr(g) → Br(surface) + H₂O(g)", "mean_from_the_starting_surface": {"r²SCAN+rVV10": 0.39, "RPBE": 0.39, "rev-vdW-DF2": 0.36, "HSE06": 0.41}, "methods_on_its_sign": "they agree"}, {"reaction": "OH(surface) + 1/2 Br₂(g) → Br(surface) + 1/2 O₂(g) + 1/2 H₂(g)", "mean_from_the_starting_surface": {"r²SCAN+rVV10": 2.35, "RPBE": 2.27, "rev-vdW-DF2": 2.35, "HSE06": 2.49}, "methods_on_its_sign": "they agree"}], "the_modified_layer": {"about": "All in r²SCAN+rVV10, as means over each group. For the surface's own atoms, two numbers are the values before and after the modification. Bonds are judged by distance. A back bond joins two of the starting surface's atoms, other than H and terminal groups, and counts as broken once it's 25% longer or another atom has gone into it. ICOHP (more negative for a stronger covalent bond, and not a bond energy) and the bond order ICOBI come from our DFT code's own, still provisional projection, and compare only between bonds of the same elements. Bader's charges are left out where their basins are in doubt. Löwdin's depend on the projection, and show only trends.", "added_atoms": [{"atoms": "1 Br, bonded to 1 Si", "height_over_those_Å": 1.97, "Bader_charge_e": -0.72, "Löwdin_charge_e": -0.21, "Br–Si": {"length_Å": 2.25, "ICOHP_eV": -6.46, "ICOBI": 0.84}}], "lowest_and_highest_added_atom_over_the_starting_top_Å": [0.66, 0.66], "mean_distance_to_the_nearest_like_added_atom_Å": {"Br": 13.16}, "the_surface's_atoms": [{"atoms": "1 Si, bonded to 1 Br of the added atoms", "rise_Å": -0.01, "Bader_charge_e": [3.25, 3.12], "change_of_Löwdin_charge_e": -0.22, "back_bonds_an_atom": {"before": 3.0, "kept": 3.0}, "kept_back_bonds": {"to": "N", "length_Å": [1.724, 1.715], "ICOHP_eV": [-8.18, -8.17], "ICOBI": [0.781, 0.816]}}], "broken_back_bonds_in_the_cell": 0}, "levels_eV": {"about": "The edges are the highest filled and lowest empty levels on the mesh, from the vacuum over the top face. The whole slab's are often states of its untreated back, so the upper half's take only levels with a third or more of their weight above about the starting slab's middle, and can jump by 1 eV or more as a level crosses that share. They are a thin slab's, which may be surface states, and aren't the bulk's ionisation energy or electron affinity.", "edges": {"r²SCAN+rVV10": {"before": {"whole_slab": [-6.61, -1.92], "upper_half": [-6.83, -1.44]}, "after": {"whole_slab": [-6.55, -1.87], "upper_half": [-6.73, -1.42]}}, "HSE06": {"before": {"whole_slab": [-7.24, -2.17], "upper_half": [-7.47, -1.27]}, "after": {"whole_slab": [-7.18, -2.11], "upper_half": [-7.37, -1.27]}}}, "rise_of_the_vacuum_level_over_the_held_atoms'_potential": {"r²SCAN+rVV10": -0.05, "RPBE": -0.05, "rev-vdW-DF2": -0.06, "HSE06": -0.05}}, "other_structures": {"others_that_r²SCAN+rVV10_relaxed_to_within_0.01_to_0.2_eV_a_cell": 7, "some_with_other_sites_or_bonds (which needn't be the next lowest)": [{"r²SCAN+rVV10_energy_above_this_one_eV_a_cell": 1.2, "added_atoms": "1 Br bonded to 1 Si. Broken bonds of the surface's own: 1. New ones: 1."}]}, "structure": {"about": "Relaxed in r²SCAN+rVV10, in Cartesian Å, and without its 81 deepest atoms.", "cell": [[13.158, 0.0, 0.0], [-6.579, 11.395, 0.0], [0.0, 0.0, 28.0]], "added": ["Br 4.44 4.92 10.98"], "others": ["O 6.77 8.92 10.34", "O 2.06 9.00 10.33", "O 6.76 1.31 10.33", "O 10.92 1.09 10.33", "O 8.66 5.21 10.32", "O -2.22 8.69 10.32", "O 0.18 5.10 10.32", "O 2.06 1.39 10.32", "H 6.07 1.99 10.31", "H 1.80 8.07 10.31", "H 8.40 4.27 10.31", "H 6.05 9.57 10.28", "H 11.84 1.39 10.27", "H 1.88 0.44 10.26", "H -0.55 5.74 10.26", "H -1.30 9.00 10.25", "H 6.04 6.66 9.74", "H 2.88 6.52 9.67", "H 4.13 9.42 9.65", "H 9.51 2.67 9.65", "H 4.13 1.81 9.64", "H -0.48 3.12 9.64", "H -2.47 5.62 9.63", "H -0.47 10.73 9.63", "H -3.63 10.23 9.63", "N -4.37 7.60 9.14", "N 8.77 0.00 9.14", "N 2.18 3.79 9.12", "Si 7.73 8.94 9.02", "Si -2.68 7.82 9.02", "Si 10.47 0.22 9.02", "Si 7.73 1.36 9.02", "Si 1.54 9.82 9.01", "Si 1.53 2.20 9.01", "Si 3.88 3.99 9.01", "Si 8.13 6.02 9.01", "Si 1.14 5.15 9.01", "N -2.00 6.24 8.97", "N -0.17 2.41 8.97", "N 4.57 10.04 8.97", "N -4.40 10.33 8.97", "N -0.16 10.02 8.97", "N 4.56 2.43 8.97", "N 8.75 2.74 8.96", "N 2.16 6.53 8.96", "N 6.45 6.22 8.92", "N 10.97 3.80 7.66", "N 4.38 7.59 7.66", "N -2.19 11.39 7.66", "N 4.41 4.80 7.58", "Si 5.43 6.21 7.57", "Si 5.08 9.18 7.57", "Si -3.91 11.19 7.56", "Si -1.17 2.40 7.56", "Si 9.24 3.61 7.56", "Si -1.50 5.38 7.56", "Si -1.16 10.00 7.56", "Si 2.66 7.41 7.56", "Si 5.08 1.58 7.56", "N 6.80 9.03 7.55", "N 10.99 0.99 7.55", "N 6.80 1.42 7.55", "N 1.94 8.98 7.55", "N -2.16 8.59 7.55", "N 1.94 1.37 7.55", "N 0.22 5.22 7.54", "N 8.55 5.18 7.54"]}, "run_times": ["r²SCAN+rVV10 relaxation of the starting surface in our DFT code, with other functionals' single points (150 atoms): 835 s on 16 vCPUs (AMD EPYC).", "r²SCAN+rVV10 relaxations of a gas in our DFT code, with other functionals' single points, 5 runs (2 to 3 atoms): 29 to 800 s each on 8 vCPUs (AMD EPYC).", "relaxations with the treatment undone, on the learned potential PET-MAD-S (1.6): 436 s on 16 vCPUs (AMD EPYC).", "HSE06 single points in our DFT code, from r²SCAN+rVV10's states, 2 runs (149 to 150 atoms): 35 to 36 s each on one H100.", "basin hopping on the learned potentials PET-MAD-XS and PET-MAD-S (1.6), 2 runs (149 atoms): 2,039 to 2,230 s each on 16 vCPUs (Intel Xeon).", "r²SCAN+rVV10 relaxations of a coverage's candidates in our DFT code, with other functionals' single points (149 atoms): 3,280 s on 16 vCPUs (Intel Xeon).", "relaxations with a learned potential, and not DFT (149 atoms): 2 s on one shared H100.", "a look for atoms to remove, on the learned potential PET-MAD-S (1.6): 2 s on 16 vCPUs (Intel Xeon)."]}